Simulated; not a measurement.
{"formula": "MgAlC", "space_group": "R-3m", "property": "relaxed structure and formation energy", "method": {"name": "r²SCAN+rVV10", "program": "dft", "known_error": "On layered crystals in our tests, it missed measured formation enthalpies by 0.08 eV per atom and volumes by 1.9% on average. Its competing phases and elements may have used any of our builds. Put on one zero, their energies agreed within 0.13 meV per atom in nine of ten, but about one magnetic run in fifty ended in another state."}, "notes": ["A learned potential took the relaxation's first steps, and DFT finished it. No distortion of lower symmetry was looked for, except any that an order of spins or orbitals brings, so the crystal may be unstable against one.", "The hull is built from a list of measured and predicted phases of these elements, in the same method. Most of those were relaxed by a learned potential and then loosely by DFT, which in a few left the potential's cell as it was.", "The states at the Fermi level are averaged over about 0.1 eV.", "The formation energy is relative to hcp Mg, fcc Al and graphite.", "Our list of phases has no other structure of this formula, so none was compared."], "structure": {"cell": {"a": 3.352, "c": 25.206}, "sites": [["Mg", "6c", 0, 0, 0.1159], ["Al", "6c", 0, 0, 0.3682], ["C", "6c", 0, 0, 0.2804]], "relaxed_in": "r²SCAN+rVV10", "before_relaxation": {"source": "a calculated one from the Alexandria database", "space_group": "R-3m", "cell": {"a": 3.374, "c": 25.38}, "sites": [["Mg", "6c", 0, 0, 0.1162], ["Al", "6c", 0, 0, 0.3683], ["C", "6c", 0, 0, 0.2804]]}}, "values": {"formation_energy_eV_per_atom": -0.081, "energy_above_hull_meV_per_atom": 84, "cohesive_energy_eV_per_atom": 4.5, "band_gap_eV": 0.0, "states_at_fermi_level_per_eV_per_atom": 0.07, "unenhanced_sommerfeld_coefficient_mJ_per_K2_per_mol_of_atoms": 0.17, "density_g_per_cm3": 2.57, "volume_Å3_per_atom": 13.63, "magnetic_order": "none", "dimensions_of_bonding": 2, "is_polar": false, "nearest_neighbours_Å": {"Al–C": 1.99, "Mg–C": 2.5}, "neighbours": {"Mg": "3 C at 2.50 Å and 3 Al at 2.81 Å", "Al": "4 C (3 at 1.99 and 1 at 2.21 Å), 3 Al at 2.61 Å and 3 Mg at 2.81 Å [AlC₄ tetrahedron, uneven bonds, angles 103 to 115°]", "C": "4 Al (3 at 1.99 and 1 at 2.21 Å) and 3 Mg at 2.50 Å"}, "shortest_distances_of_other_pairs_Å": {"Mg–Mg": 3.21}, "lowest_mixture_of_other_formulas": [{"formula": "MgAl2C2", "space_group": "P-3m1", "share_of_atoms": 0.833, "formation_energy_eV_per_atom": -0.198, "structure_is_from": "the Materials Project"}, {"formula": "Mg", "share_of_atoms": 0.167}], "energy_above_that_mixture_meV_per_atom": 84}, "notes_on_the_results": {"notes": ["Through its 3 C, Mg shares edges with 3 Al, and corners with 6 Mg (Mg–C–Mg 84°) and 6 Al. Through its 4 C, Al shares edges with 3 Mg and 3 Al, and corners with 6 Mg and 6 Al (Al–C–Al 115°).", "The strongest bonds, judged by their lengths, form layers, and the shortest contact between those is Mg–Mg at 3.21 Å.", "No moments survive from a start with parallel spins.", "Its electrons could fill whole bands, but these overlap the next by at least 0.77 eV."]}, "run_times": {"relaxation_and_ground_state": ["The learned potential PET-MAD, first guess at the structure, which DFT may not use (6 atoms): 11 s on 4 vCPUs (AMD EPYC).", "r²SCAN+rVV10 single point, 4 runs (6 atoms): from 5 s (432 k-points, light settings) to 19 s (1,250 k-points) on 4 vCPUs (Intel Xeon), summing to 38 s.", "r²SCAN+rVV10 relaxation (6 atoms, 578 k-points, 6 steps): 18 s on 16 vCPUs (Intel Xeon).", "r²SCAN+rVV10 single point with band energies, 2 runs (6 atoms, 675 k-points): 12 s (bands at 276 k-points) and 15 s (bands at 912 k-points) on 16 vCPUs (Intel Xeon).", "r²SCAN+rVV10 single point with band energies, 2 runs (6 atoms, 675 k-points): 8 s (bands at 25 k-points) and 8 s (bands at 19 k-points) on 4 vCPUs (Intel Xeon).", "Together these used 16 vCPU-minutes."]}}